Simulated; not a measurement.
{"formula": "BaGa2GeS6", "space_group": "P1", "property": "orbital make-up of the electronic states", "method": {"name": "r²SCAN, with Löwdin's projections of the states", "program": "our DFT code", "known_error": "In our tests on 61 crystals, our DFT code and VASP agreed within 0.05 eV on a centre and 1 point on a share nine times in ten, but another choice of orbitals often changes a share by 10 to 60% of itself, and typically moves a centre by 0.1 eV, or by 0.3 for an early metal's d and 0.7 for a metal's p."}, "notes": ["Our DFT code projects the states on free atoms' orbitals, made orthogonal by Löwdin's method, and our own script averages over energy, so counts and shares are approximate.", "A shell's centre is the mean energy of the middle 80% of its filled states, over all its element's atoms, and its marks are the means around their 10% and 90% points. Its count includes its share of the bonds, so a formally empty shell has one too.", "Energies are from the valence-band top, and states are counted down to −17 eV. A shell may have gaps between its marks, so its centre is a mean and needn't be a level. Weight in a distant band can pull a mark far out, and the centre too.", "The shares of the highest filled and the lowest empty state are means over any states that are degenerate with them. Those within 0.3 eV can differ, since a flatter band nearby can outweigh that state.", "The rest of the states lies in shells that aren't named, such as most elements' outer s, or in no orbital, as between the atoms. Most metals' empty p shells aren't projected on, so their neighbours' counts and shares take in part of that weight.", "The empty d shell of Ba is projected on for the shares, and not for the counts.", "The d shell of Ba is wide enough to take in part of the neighbours' states, so its weight in the filled states can be too high.", "These states are calculated without spin–orbit coupling, which would split Ba 5p.", "The remaining notes are on the crystal's structure and ground state.", "The gap in r²SCAN is typically 20 to 30% too narrow, by our tests."], "structure": {"cell": {"a": 6.245, "b": 6.287, "c": 6.389, "alpha": 99.55, "beta": 102.36, "gamma": 99.21}, "sites": [["Ba", "1a", 0, 0, 0], ["Ga", "1a", 0.2026, 0.4759, 0.5876], ["Ga", "1a", 0.4652, 0.6126, 0.174], ["Ge", "1a", 0.6181, 0.1887, 0.4479], ["S", "1a", 0.1296, 0.5603, 0.2535], ["S", "1a", 0.2946, 0.1356, 0.5388], ["S", "1a", 0.4277, 0.7439, 0.8619], ["S", "1a", 0.5659, 0.2763, 0.1216], ["S", "1a", 0.748, 0.8777, 0.4159], ["S", "1a", 0.8837, 0.4138, 0.7164]], "relaxed_in": "r²SCAN", "starting_structure": "a calculated one from the Materials Project"}, "values": {"filled_shells": {"Ba 5p": {"electrons_per_atom": 6.0, "centre_eV": -12.34, "lower_mark_eV": -12.7, "upper_mark_eV": -11.8}, "Ga 4s": {"electrons_per_atom": 1.0, "centre_eV": -7.28, "lower_mark_eV": -13.1, "upper_mark_eV": -3.9}, "Ga 4p": {"electrons_per_atom": 1.7, "centre_eV": null, "lower_mark_eV": null, "upper_mark_eV": -1.4}, "Ge 4s": {"electrons_per_atom": 1.2, "centre_eV": -9.73, "lower_mark_eV": -14.1, "upper_mark_eV": -6.2}, "Ge 4p": {"electrons_per_atom": 2.2, "centre_eV": null, "lower_mark_eV": null, "upper_mark_eV": -2.2}, "S 3p": {"electrons_per_atom": 4.7, "centre_eV": -1.96, "lower_mark_eV": -5.1, "upper_mark_eV": -0.4}}, "shares_within_0.3_eV_of_the_valence_band_top_percent": {"S 3p": 93, "Ba 5d": 2, "Ga 4p": 1, "the rest": 3}, "shares_within_0.3_eV_of_the_conduction_band_bottom_percent": {"S 3p": 40, "Ge 4s": 27, "Ba 5d": 9, "Ga 4p": 6, "Ga 4s": 5, "Ge 4p": 1, "the rest": 12}, "shares_of_the_highest_filled_state_percent": {"S 3p": 95, "Ba 5d": 3, "Ga 4p": 1, "the rest": 2}, "shares_of_the_lowest_empty_state_percent": {"S 3p": 34, "Ge 4s": 24, "Ba 5d": 13, "Ga 4p": 9, "Ga 4s": 6, "Ge 4p": 2, "the rest": 12}}, "ground_state": {"method": "r²SCAN", "program": "our DFT code", "energy_above_hull_meV_per_atom": 0, "magnetic_order": "none"}, "notes_on_the_results": {"notes": ["Part of Ga 4p lies far down, among the s bands, which pull its lower mark down to −12.8 eV, and can pull its centre too, which comes out at −5.83 eV, so neither is given as a value.", "Part of Ge 4p lies far down, among the s bands, which pull its lower mark down to −12.5 eV, and can pull its centre too, which comes out at −6.01 eV, so neither is given as a value.", "The highest energy at which Ba 5p holds most of the states is −12.19 eV, with no empty range between that and the next filled states."]}, "run_times": {"this_property": ["Our DFT code, r²SCAN single point with density of states, 2 runs (10 atoms, 80 k-points, 810-point k-mesh for the density of states): 33 to 39 s each on 16 vCPUs (AMD EPYC).", "Of these, the runs added for the analysis of the shells (methods run: r²SCAN) used 8.8 vCPU-minutes.", "Of these, the runs added for the analysis of the band edges (methods run: r²SCAN) used 10 vCPU-minutes.", "A calculation may also rest on runs that weren't added for it."]}}